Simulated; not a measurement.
{"formula": "HfNiAs", "space_group": "P-6m2", "property": "Bader charges", "method": {"name": "r²SCAN, with Bader's analysis of the density", "program": "our DFT code", "known_error": "In our tests on over 100 crystals, our DFT code's and VASP's mean charges of an element differed by 0.01 e in the median, and by about 0.3 e at most, in perchlorates, where our DFT code's match a calculation with all the electrons."}, "notes": ["A Bader charge is not an oxidation state: in a salt it's usually smaller, and in an alloy it also counts how the atoms share the space.", "Our own script averages the atoms' charges, and gives any maximum of the density on a bond between two like atoms of a non-metal or metalloid to those atoms.", "Electrons between the atoms, as in an electride, count as an atom's unless the density has a maximum there.", "The values leave out spin–orbit coupling."], "structure": {"cell": {"a": 3.878, "c": 3.586}, "sites": [["Hf", "1a", 0, 0, 0], ["Ni", "1d", "1/3", "2/3", 0.5], ["As", "1f", "2/3", "1/3", 0.5]], "relaxed_in": "r²SCAN", "starting_structure": "a calculated one from the Alexandria database"}, "values": {"mean_charges_e": {"Hf": 1.74, "Ni": -0.67, "As": -1.07}, "mean_basin_volumes_Å3": {"Hf": 13.8, "Ni": 14.1, "As": 18.9}}, "ground_state": {"method": "r²SCAN", "program": "our DFT code", "energy_above_hull_meV_per_atom": 27, "magnetic_order": "none"}, "notes_on_the_results": {"notes": ["The remaining notes are on the crystal's structure and ground state.", "The crystal lies 27 meV per atom above another structure of this formula, one from Alexandria in space group P6_3/mmc."]}, "run_times": {"this_property": ["Our DFT code, r²SCAN single point with Bader charges (3 atoms, 5,491 k-points): 23 s on 4 vCPUs (Intel Xeon)."]}}